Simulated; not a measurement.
{"formula": "LaMgZn2Al", "space_group": "I-4m2", "property": "orbital make-up of the electronic states", "method": {"name": "r²SCAN, with Löwdin's projections of the states", "program": "our DFT code", "known_error": "In our tests on 61 crystals, our DFT code and VASP agreed within 0.05 eV on a centre and 1 point on a share nine times in ten, but another choice of orbitals often changes a share by 10 to 60% of itself, and typically moves a centre by 0.1 eV, or by 0.3 for an early metal's d and 0.7 for a metal's p."}, "notes": ["Our DFT code projects the states on free atoms' orbitals, made orthogonal by Löwdin's method, and our own script averages over energy, so counts and shares are approximate.", "A shell's centre is the mean energy of the middle 80% of its filled states, over all its element's atoms, and its marks are the means around their 10% and 90% points. Its count includes its share of the bonds, so a formally empty shell has one too.", "In our tests against measurement (in arXiv:1505.05245 and arXiv:2007.11150), r²SCAN put the d states of Zn and Cd 1.6 to 3.2 eV too high.", "Energies are from the Fermi level, and states are counted down to −12 eV, or −17 for La 5d, Zn 3d and Al 3p. A shell may have gaps between its marks, so its centre is a mean and needn't be a level. Weight in a distant band can pull a mark far out, and the centre too.", "Densities of states are of both spins, and are converged to about 5%, except beside narrow peaks and in dips. Those at the Fermi level are averaged over about 0.1 eV, so beside a steep edge they take in its tail.", "The rest of the states lies in shells that aren't named, such as most elements' outer s, or in no orbital, as between the atoms. Most metals' empty p shells aren't projected on, so their neighbours' counts and shares take in part of that weight.", "The d shell of La is wide enough to take in part of the neighbours' states, so its weight in the filled states and at the Fermi level can be too high.", "The f shell of La is empty in the free atom, so its count is mixed in from other states, and its weight in the filled states and at the Fermi level depends much on the projection."], "structure": {"cell": {"a": 4.364, "c": 11.132}, "sites": [["La", "2a", 0, 0, 0], ["Mg", "2c", 0, 0.5, 0.25], ["Zn", "4e", 0, 0, 0.3888], ["Al", "2d", 0, 0.5, 0.75]], "relaxed_in": "r²SCAN", "starting_structure": "a calculated one from the Alexandria database"}, "values": {"filled_shells": {"La 5d": {"electrons_per_atom": 2.6, "centre_eV": -1.63, "lower_mark_eV": -5.4, "upper_mark_eV": -0.2}, "La 4f": {"electrons_per_atom": 0.1, "centre_eV": -1.28, "lower_mark_eV": -4.3, "upper_mark_eV": -0.2}, "Zn 3d": {"electrons_per_atom": 9.9, "centre_eV": -7.26, "lower_mark_eV": -7.6, "upper_mark_eV": -7.0}, "Al 3p": {"electrons_per_atom": 3.1, "centre_eV": -2.17, "lower_mark_eV": -5.7, "upper_mark_eV": -0.5}}, "states_at_the_fermi_level_per_eV_per_atom": 0.48, "mean_states_per_eV_per_atom_in_ranges_from_the_fermi_level": {"−1.5 to 0 eV": 0.6, "−0.3 to 0 eV": 0.54, "0 to 0.3 eV": 0.46, "0 to 1.5 eV": 0.39}, "shares_at_the_fermi_level_percent": {"La 5d": 53, "Al 3p": 14, "La 4f": 3, "Zn 3d": 1, "the rest": 28}, "states_at_the_fermi_level_per_eV_per_atom_of_its_element": {"La 5d": 1.28, "La 4f": 0.076, "Zn 3d": 0.014, "Al 3p": 0.34}}, "ground_state": {"method": "r²SCAN", "program": "our DFT code", "energy_above_hull_meV_per_atom": 8, "magnetic_order": "none"}, "notes_on_the_results": {"notes": ["Within 1.5 eV of the Fermi level the density of states, per eV and atom and averaged over about 0.1 eV, is highest (0.89) at −0.50 eV. It stays above half of that from −1.53 to +0.18 eV, which reaches beyond those 1.5 eV. Within 1.5 eV of the Fermi level it is lowest (0.21) at +0.70 eV."]}, "run_times": {"this_property": ["Our DFT code, r²SCAN single point with density of states (5 atoms, 9×9×9 k-mesh, 16×16×16 k-mesh for the density of states): 52 s on 4 vCPUs (AMD EPYC)."]}}